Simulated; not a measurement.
{"property": "core-level binding energies and their shifts (XPS)", "surface": "bare monoclinic ZrO₂(-111)", "species": "HF (hydrogen fluoride), after a reaction on the surface. It is split into F (bonded to the surface's Zr) and H (bonded to the surface's O). Within the adsorbate 1 F–H bond opened.", "structure_from": "r²SCAN+rVV10 in our DFT code relaxed it, after a search with a learned potential. That search was for the whole adsorbate and met this product on the way, so other products may lie lower, and the barrier to it wasn't calculated. In that functional it lies at -2.10 eV from the clean slab and the free adsorbate.", "series": ["Core levels of the products of the adsorption of the hydrides of C, N, O and F on bare monoclinic ZrO₂(-111), changing the element", "Core levels of the products of the adsorption of the hydrogen halides on bare monoclinic ZrO₂(-111), changing the halogen", "Core levels of the products of the adsorption of fluorinating gases on bare monoclinic ZrO₂(-111), changing the gas", "Core levels of the products of the adsorption of HF on bare oxides, changing the oxide", "Core levels of the products of the adsorption of HF on monoclinic ZrO₂(-111), changing how the surface is ended"], "slab": "The slab was cut from the bulk crystal, with 3 trilayers, of which the lowest is held. Its back is bare and relaxed. Here its cell has 72 O, 36 Zr, F and H in all, on 1.33 nm², which makes 0.75 of the added species per nm².", "definition": "A binding energy is the energy that takes one electron out of that atom's core shell, with the other electrons relaxed and the nuclei held, as in the main line of an X-ray photoelectron spectrum (XPS). It counts from the clean face's vacuum level, with the substrate's own lines held where they are on the clean face, as spectra are aligned in practice. A measured spectrum counts from the sample's Fermi level, and so lies several eV lower, so it's the distances between the lines here, the substrate's included, that compare with one. A shift is this line less the other, so that a positive one is a higher binding energy. Its initial-state part is the change in the depth of the shell's Kohn–Sham level without a hole, and its final-state part is the rest, which is negative where the hole is better screened. Satellites, multiplets and vibrations are left out.", "method": "Plane-wave PAW DFT in VASP 6.6.1, in r²SCAN, HSE06 and PBEsol, all on that one structure, with a cutoff of 450 eV, real-space projectors, Gaussian smearing of 0.05 eV, the Γ point, and the Coulomb kernel cut off across the vacuum. The PAW files are O, Zr_sv, F and H. Each energy is the difference of two self-consistent total energies, with and without the hole (ΔSCF). The hole is spherical and has no spin, and the rest of the core is frozen. The runs have no spin. The electron leaves the slab. Our own classical correction turns the thin slab, with a hole in every cell, into a thick solid with one hole. It treats the hole as a charge in a layered dielectric (after Komsa and Pasquarello, Phys. Rev. Lett. 110, 095505, 2013), whose permittivity is the slab's own answer to a field in r²SCAN. With a hole the bands' fillings are held, with few or no empty bands, so VASP's warnings of too few bands and of their order are expected. The energy is minimised until a step gains under 3 meV, or for at most 16 steps (twice, if those still gain over 30), in PBEsol from the ground state's orbitals, and then in each other functional from the last one's. That aims at the state which grows out of the ground state, though where the hole pulls an empty level down, electrons can drift into it. Charges are Bader's, from critic2, and count the hole's own. They're only a rough guide to a shift, since a hole makes its atom's basin swell, and the border between two atoms of one element moves easily. So a species' gain of Bader electrons overstates what the hole draws from the slab, most of all where its atom is bonded to the surface. A bond here is a distance within about 0.4 Å of the sum of two covalent radii.", "scale": "The calculation gives only differences, so each functional is made to match one measured line of each element, which no shift depends on: F 1s at 694.31 eV in HF gas (as given by Beach, 1985); Zr 3d5/2 at 178.8 eV from the Fermi level in zirconium (as given by the X-Ray Data Booklet), with HSE06 made to match r²SCAN on ZrCl4 gas instead; O 1s at 539.9 eV in H2O gas (as given by Ozaki et al., 2016). ", "known_errors": "Our lab check was on OH, water and small molecules on oxides, half of them on TiO₂. r²SCAN missed 14 measured shifts between two lines of one element in one sample by 0.30 eV on average, or 11% of their mean size (HSE06 by 0.31 eV and PBEsol by 0.29 eV), and by 1.1 at most, and had the right sign in 14 of the 14 of 0.2 eV or more. It missed 4 distances between lines of unlike elements by 0.34 eV on average, or 0.16% (HSE06 by 0.26 eV and PBEsol by 0.53 eV), and by 0.5 at most. That met our own marks. It had no case like this one, with such a species on this sort of substrate, so these values' errors may be larger. A transition metal's own line in a compound is less sure: r²SCAN missed 6 measured shifts of Ti, Cr, Fe and Co between gases by 0.45 eV on average, or 18% (HSE06 by 0.30 eV). The scale of Zr is set in a metallic crystal, and carries over to other materials less well. On such scales r²SCAN's binding energies of gases were off from measurements by -0.1 to +0.1 eV for Sn, -1.2 to -0.3 eV for Ti, -1.1 to -0.3 eV for Cr, +0.3 to +0.4 eV for Fe and +0.2 to +0.9 eV for Co (at most 0.3%), and no other element was tested. A distance between such a line and another element's has that error too, and shifts between like compounds should be surer. On the molecules by which we chose the PAW files, r²SCAN's shifts differed on average from those of all-electron PySCF, whose whole core relaxes, by 0.03 eV for F (3%; 8 molecules; 0.01 eV in the final-state part alone), 0.05 eV for Zr (2%; 4 molecules; 0.05 eV in the final-state part alone) and 0.03 eV for O (2%; 8 molecules; 0.05 eV in the final-state part alone). In tests on a few insulators and semiconductors, a line moved by 0.03 eV on average and 0.16 at most with the holes twice as far apart, at the same coverage (21 holes, in PBEsol); by 0.03 eV on average and 0.10 at most with a thicker slab (9 holes, in PBEsol); by 0.01 eV on average and 0.08 at most with a finer k-mesh (15 holes, in PBEsol); by 0.03 eV on average and 0.13 at most with a cutoff of 600 eV and exact projectors (9 holes, in r²SCAN). Between our thin slabs of one compound, the distance of the substrate's own lines from each other varies by up to about 0.4 eV (0.7 in SrTiO₃). No shift of a surface species from a free molecule was checked against measurements, and such a one also has the error of the face's vacuum level. The lines are for this coverage, and include the field of the species in the other cells. In three PBEsol tests outside metals, a quarter of the coverage moved a line by 0.14 to 0.37 eV, or 14 to 27% of the species' change to the vacuum level. A line also depends on its structure: bonds 0.02 Å shorter moved one molecule's Hf 4f by 0.22 eV.", "substrate": {"about": "Its own lines are of a hole on one atom near the clean slab's middle, which is only 4 Å under its outermost atoms, moved by their initial-state shifts to the mean of that element's atoms there.", "binding_energy_eV": {"Zr 3d5/2": {"r²SCAN": 186.73, "HSE06": 186.76, "PBEsol": 186.43}, "O 1s": {"r²SCAN": 535.15, "HSE06": 535.18, "PBEsol": 535.34}}, "standard_deviation_of_those_atoms'_levels_in_r²SCAN_eV": {"Zr": 0.09, "O": 0.29}, "electronic_permittivity_in_the_slab's_middle_in_r²SCAN": 4.9, "change_of_the_vacuum_level_from_the_clean_face's_in_r²SCAN_eV": -0.11}, "lines": [{"line": "F 1s", "atom": "F1", "which_is": "F, bonded to Zr of the surface", "atoms_like_it_with_itself": 1, "bond_lengths_ang": {"surface Zr": [2.05]}, "height_over_the_clean_face's_outermost_heavy_atom_ang": 0.3, "binding_energy_eV": {"r²SCAN": 689.01, "HSE06": 688.93, "PBEsol": 689.03}, "shifts": [{"from": "free HF's F bonded to H", "eV": {"r²SCAN": -5.3, "HSE06": -5.38, "PBEsol": -5.28}, "initial-state_part_in_r²SCAN_eV": -1.37, "final-state_part_in_r²SCAN_eV": -3.93}], "in_r²SCAN": {"bader_charge_without_and_with_the_hole_e": [-0.78, -0.02], "species'_gain_of_bader_electrons_with_the_hole": 0.24, "correction_for_the_hole's_images_already_included_eV": 2.25}}, {"line": "Zr 3d5/2", "atom": "Zr2", "which_is": "surface Zr bonded to 6 O, and to F of the species", "atoms_like_it_with_itself": 1, "bond_lengths_ang": {"O": [2.05, 2.15, 2.17, 2.2, 2.25, 2.26], "species F": [2.05]}, "height_over_the_clean_face's_outermost_heavy_atom_ang": -1.3, "binding_energy_eV": {"r²SCAN": 186.87, "HSE06": 186.91, "PBEsol": 186.56}, "shifts": [{"from": "the substrate's own line", "eV": {"r²SCAN": 0.14, "HSE06": 0.14, "PBEsol": 0.13}, "initial-state_part_in_r²SCAN_eV": -0.03, "final-state_part_in_r²SCAN_eV": 0.17}], "in_r²SCAN": {"bader_charge_without_and_with_the_hole_e": [2.68, 2.73], "correction_for_the_hole's_images_already_included_eV": 2.09}}, {"line": "O 1s", "atom": "O3", "which_is": "surface O bonded to H and 2 Zr", "atoms_like_it_with_itself": 1, "bond_lengths_ang": {"H": [0.96], "Zr": [2.19, 2.19]}, "height_over_the_clean_face's_outermost_heavy_atom_ang": 0.1, "binding_energy_eV": {"r²SCAN": 536.91, "HSE06": 536.93, "PBEsol": 536.94}, "shifts": [{"from": "the substrate's own line", "eV": {"r²SCAN": 1.76, "HSE06": 1.75, "PBEsol": 1.6}, "initial-state_part_in_r²SCAN_eV": 0.49, "final-state_part_in_r²SCAN_eV": 1.27}], "in_r²SCAN": {"bader_charge_without_and_with_the_hole_e": [-1.32, -0.8], "correction_for_the_hole's_images_already_included_eV": 2.25}}], "agreement_of_the_functionals": {"shifts_whose_sign_they_agree_on": 3, "shifts_whose_sign_they_disagree_on": 0, "their_mean_span": "0.09 eV, or 4% of the shifts' mean size"}, "clean_face's_top_atoms'_binding_energies_in_r²SCAN_eV": ["O bonded to 2 Zr, 0.0 Å deep: 534.21", "Zr bonded to 6 O, 1.4 Å deep: 186.75", "O bonded to 3 Zr, 0.4 Å deep: 534.88", "Zr bonded to 7 O, 1.4 Å deep: 186.50", "O bonded to 4 Zr, 2.1 Å deep: 535.05", "O bonded to 3 Zr, 0.9 Å deep: 534.73", "O bonded to 3 Zr, 2.5 Å deep: 534.99"], "structure": {"about": "In Å, with z along the outward normal. The atoms with lines are numbered, and the rest of the species and the slab's nearest atoms follow.", "cell_ang": [[11.97, 0.0, 0.0], [-4.981, 11.115, 0.0], [0.0, 0.0, 20.0]], "atoms": ["F1 0.00 0.00 0.00", "Zr2 -0.36 -1.21 -1.61", "O3 -1.39 2.93 -0.22", "H -1.52 2.29 0.49", "O -2.30 -1.73 -1.18", "O 0.88 0.31 -2.49", "O 0.04 -3.26 -2.22", "Zr -0.20 2.10 -1.85", "Zr -3.01 3.95 -1.29", "O 1.67 -1.77 -0.97", "O -0.77 -1.37 -3.82", "O -1.64 0.63 -1.89", "O -1.94 3.26 -2.79", "O 1.60 2.13 -0.80", "O -1.61 5.55 -1.16", "O -4.13 2.07 -0.84", "Zr 2.71 0.18 -1.16", "O 0.71 4.09 -2.26", "Zr -3.56 -0.02 -1.53", "Zr 0.53 0.23 -4.61", "Zr 0.36 -3.21 -4.33", "Zr 2.12 -3.75 -1.47", "O 1.67 -1.64 -4.51"]}, "run_times": ["the ground state of a slab in VASP, in PBEsol and then r²SCAN and then HSE06, with its answer to a field (110 atoms): 3,236 s on 16 vCPUs (AMD EPYC).", "a core hole of a slab in VASP, in PBEsol and then r²SCAN and then HSE06, 3 runs (110 atoms): 1,463 to 2,399 s each on 16 vCPUs (AMD EPYC, Intel Xeon)."]}